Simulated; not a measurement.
{"formula": "Zr3TiSb2P2", "space_group": "P3m1", "property": "optical response and colour of a metal", "method": {"name": "r²SCAN", "program": "dft", "known_error": "In our tests on 21 metals, its reflectance near 633 nm missed the measured one by 4 percentage points in the median, but by 19 to 28 in copper, TiN and AuAl₂, and in an earlier test by 38 in VN."}, "notes": ["The spectrum is that of independent particles, without local fields or spin–orbit coupling. The free electrons' damping isn't calculated, but taken as 0.1 eV. The transitions between bands are smeared by 0.1 eV, and their lifetimes, which would smooth peaks and dips, are left out.", "A reflectance is a flat surface's at normal incidence, and the colour is that of its mirror reflection in daylight. They and ε are means over polarisations. The film is free-standing and has that mean ε, and the sunlight is AM1.5G. The sphere is far smaller than the wavelength, and a value for a range is a mean over photon energy. The dip is the lowest clear local minimum from 390 to 750 nm, and its place is only rough.", "The lowest plasmon is taken as the first energy at which ε₁ rises through zero with an ε₂ under 2, or under 5 if that zero is sharp. The strongest peak of energy loss can lie far higher. Over 8 eV ε₁ often grazes zero, so the plasmon can be many eV wide, and another zero could have counted. Its energy hasn't been tested against measurement."], "values": {"unscreened_plasma_energy_of_free_electrons_eV": 2.33, "least_unscreened_plasma_energy_over_polarisations_eV": 2.02, "polarisation_of_plasmon_and_onset": "across c", "lowest_plasmon_eV": 18.16, "interband_onset_eV": null, "reflectance_percent": {"450 nm": 46, "550 nm": 47, "633 nm": 47, "650 nm": 47}, "permittivity_at_633_nm": {"ε1": 5.1, "ε2": 17}, "dip_in_reflectance": {"wavelength_nm": 490, "reflectance_percent": 44}, "interband_ε2": {"0.5 eV": 57, "0.75 eV": 42, "1 eV": 34, "1.25 eV": 27, "1.5 eV": 21, "2 eV": 17, "3 eV": 19, "5 eV": 9.0}, "colour_CIELAB": {"L*": 74, "a*": 1, "b*": 0, "C*": 1}, "sunlight_absorbed_by_an_opaque_piece_percent": 48, "daylight_through_a_10_nm_film_percent": 27, "width_of_hyperbolic_range_eV": 0.0, "absorption_of_a_small_sphere_in_water_um2_per_um3": {"400 to 700 nm": 12, "700 to 1350 nm": 5.8}, "mean_interband_ε2_from_800_to_2500_nm": 34}, "structure": {"cell": {"a": 3.795, "c": 13.135}, "sites": [["Zr", "1a", 0, 0, 0], ["Zr", "1a", 0, 0, 0.3014], ["Zr", "1b", "1/3", "2/3", 0.5132], ["Ti", "1b", "1/3", "2/3", 0.8022], ["Sb", "1a", 0, 0, 0.6651], ["Sb", "1b", "1/3", "2/3", 0.1507], ["P", "1c", "2/3", "1/3", 0.4073], ["P", "1c", "2/3", "1/3", 0.8924]], "relaxed_in": "r²SCAN", "starting_structure": "a calculated one from the Open Quantum Materials Database"}, "ground_state": {"method": "r²SCAN", "program": "dft", "energy_above_hull_meV_per_atom": 8, "magnetic_order": "none"}, "notes_on_the_results": {"notes": ["The free electrons' plasma energy is 2.33 eV (2.5 across c and 2.0 along c). The plasmon is given for light polarised across c, where the crystal conducts best. That polarisation's ε₁ first rises through zero at 0.70 eV, but with an ε₂ of 43 that is too damped to count as a plasmon. The lowest zero that is sharp, or has little loss, is the plasmon at 18.16 eV.", "Up to 8 eV, the mean ε₂ of the transitions between bands has a local peak of 19 at 3.0 eV. For light polarised across c, the ε₂ of the transitions between bands is already over 1 at 0.3 eV, the lowest energy that is looked at, so no onset is given. A clear window, in which it stays under 1 just above the plasmon, is looked for only where the plasmon lies under 5 eV.", "At 633 nm, by axis, ε is 6.7 + 14i across c and 1.9 + 22i along c. Depending on the polarisation, it reflects 43% across c and 54% along c, a contrast of 11 points.", "The absorption of a small sphere of it in water has no strong, clear peak between 0.5 and 5 eV, but rises to 52 μm² per μm³ by 5 eV. The sphere's plasmon needs ε₁ near −3.5 and a small ε₂.", "From 4.33 eV to 5.10 eV, ε₁ is negative for one polarisation and positive for another, and that is the widest of several such stretches. But to count as hyperbolic it has to be larger in size than ε₂ in both, and no such range is 0.05 eV wide. Within that stretch it comes nearest at 4.81 eV, where ε is −0.51 + 8.1i across c and 0.58 + 9.5i along c."]}, "run_times": {"this_property": ["r²SCAN single point with independent-particle optics (8 atoms, 450 k-points, 68 empty bands, k·p interpolation between the k-points): 18 min on 4 vCPUs (AMD EPYC)."]}}